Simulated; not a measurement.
{"formula": "Ag2MnGeS4", "space_group": "I-42m", "property": "band gap", "method": {"name": "HSE06, without phonons or spin–orbit coupling", "program": "dft", "known_error": "In our tests on eight chalcogenides of divalent manganese, HSE06 missed the measured gap by 0.3 eV on average, and was about 1 eV too narrow in the one oxide."}, "notes": ["Whether the gap is direct is judged in the zone of the magnetic cell, which is twice as large as the crystal's primitive cell and folds its bands.", "The remaining notes are on the crystal's structure and ground state.", "r²SCAN can choose the wrong magnetic order, or give one to a crystal that really has none."], "caution": "The crystal's structure or ground state is in some doubt; see the notes after the results.", "structure": {"cell": {"a": 5.475, "c": 11.79}, "sites": [["Ag", "4d", 0, 0.5, 0.25], ["Mn", "2a", 0, 0, 0], ["Ge", "2b", 0, 0, 0.5], ["S", "8i", 0.2346, 0.2346, 0.3892]], "relaxed_in": "r²SCAN", "starting_structure": "a calculated one from the Alexandria database"}, "values": {"band_gap_eV": 1.94, "gap_type": "direct", "least_direct_gap_eV": 1.94}, "ground_state": {"method": "r²SCAN", "program": "dft", "energy_above_hull_meV_per_atom": 22, "band_gap_eV": 1.19, "magnetic_order": "antiferromagnetic"}, "notes_on_the_results": {"notes": ["The remaining notes are on the crystal's structure and ground state.", "The crystal lies 22 meV per atom above another structure of this formula, one built by analogy with a form of Li₂MnGeS₄, in space group Pna2_1."]}, "run_times": {"this_property": ["HSE06 single point with band energies (16 atoms, 25 k-points, bands at 5 k-points, spin-polarised): 55 s on 16 vCPUs (AMD EPYC)."]}}